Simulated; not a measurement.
{"formula": "Li2AgTcF8", "space_group": "Cmmm", "property": "electric field gradients and quadrupole couplings", "method": {"name": "r²SCAN", "program": "dft", "known_error": "In our tests on 74 crystals, none a known magnet or with a U, 83 quadrupole couplings lay typically 10% from the measured ones, but small ones can be far off, and in four salts with nearly degenerate d orbitals Fe's Mössbauer splittings were mostly 1.6 to 3 times too large."}, "notes": ["The gradients are for atoms at rest. Vzz is the tensor's principal value of largest size. A coupling is the size of eQVzz/h, for the isotope's tabulated quadrupole moment Q (Stone, IAEA, INDC(NDS)-0833, 2021). A site's number counts its element's sites in the structure's order.", "The gradients are those of the magnetic state, whose order, uneven filling of the orbitals or slight distortion can give a site a gradient or an asymmetry that the structure's symmetry forbids. Where it makes a site's atoms differ, the largest is given. An NQR line leaves out the hyperfine field of that order, which would split it.", "The remaining notes are on the crystal's structure and ground state.", "r²SCAN can choose the wrong magnetic order, or give one to a crystal that really has none."], "caution": "The crystal's structure or ground state is in some doubt; see the notes after the results.", "values": {"sites": {"Li": {"Vzz_1e21_V_per_m2": -0.07, "asymmetry": 0.25, "Vzz_axis": "along c", "isotope": "7Li", "quadrupole_coupling_size_MHz": 0.067, "highest_NQR_line_MHz": 0.034}, "Ag": {"Vzz_1e21_V_per_m2": 10.4, "asymmetry": 0.34}, "Tc": {"Vzz_1e21_V_per_m2": -6.74, "asymmetry": 0.42, "isotope": "99Tc", "quadrupole_coupling_size_MHz": 21.0, "highest_NQR_line_MHz": 3.45}, "F1": {"Vzz_1e21_V_per_m2": 12.3, "asymmetry": 0.27}, "F2": {"Vzz_1e21_V_per_m2": 10.6, "asymmetry": 0.27}, "F3": {"Vzz_1e21_V_per_m2": 9.85, "asymmetry": 0.74}}}, "structure": {"cell": {"a": 6.537, "b": 6.552, "c": 6.775}, "sites": [["Li", "4k", 0, 0, 0.2315], ["Ag", "2b", 0.5, 0, 0], ["Tc", "2c", 0.5, 0, 0.5], ["F", "4i", 0, 0.1896, 0], ["F", "4j", 0, 0.2062, 0.5], ["F", "8o", 0.2999, 0, 0.2889]], "relaxed_in": "r²SCAN", "starting_structure": "a calculated one from the Alexandria database"}, "ground_state": {"method": "r²SCAN", "program": "dft", "energy_above_hull_meV_per_atom": 36, "magnetic_order": "antiferromagnetic"}, "notes_on_the_results": {"notes": ["The remaining notes are on the crystal's structure and ground state.", "Without a U, the gap in r²SCAN of a compound with moments on an open d shell can be several times too narrow."]}, "run_times": {"this_property": ["r²SCAN single point with electric field gradients (24 atoms, 128 k-points, spin-polarised): 58 s on 16 vCPUs (Intel Xeon)."]}}